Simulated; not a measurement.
{"formula": "ZrTiSnO6", "space_group": "P4_2nm", "property": "large polarons", "method": {"name": "r²SCAN, by Fröhlich's model and Feynman's solution of it, from the band masses, the Born charges and the vibrations at Γ", "program": "dft", "known_error": "In our tests on six simple semiconductors and halides, the electrons' coupling lay within 20% of the value that follows from measurements in five (listed by Devreese, arXiv:cond-mat/0004497) and was half of it in CuCl (whose measured phonon we took from memory), and holes, edges of d or f bands and compounds of Pb, Bi or Po weren't tested."}, "notes": ["Spin–orbit coupling is left out. Where an edge is made of the levels of Sn, other than s levels, it can change that carrier's mass severalfold, and the other values change with the mass.", "Masses are in electron masses, at the polar phonons' energy from each band edge, and α is the Fröhlich coupling. The model leaves out short-range forces, which can trap a carrier whatever its α.", "The remaining notes are on the crystal's structure and ground state.", "The gap in r²SCAN is typically 20 to 30% too narrow, by our tests."], "caution": "Some of these results are doubtful; see the notes after them.", "structure": {"cell": {"a": 4.747, "c": 9.418}, "sites": [["Zr", "2a", 0, 0, 0], ["Ti", "2a", 0, 0, 0.3313], ["Sn", "2a", 0, 0, 0.6669], ["O", "4c", 0.1888, 0.1888, 0.4948], ["O", "4c", 0.1922, 0.1922, 0.1763], ["O", "4c", 0.2048, 0.2048, 0.8312]], "relaxed_in": "r²SCAN", "starting_structure": "a calculated one from the Alexandria database"}, "values": {"electron_frohlich_coupling": 2.82, "electron_polaron_binding_meV": 240, "electron_polaron_mass_m_e": 2.7, "hole_frohlich_coupling": 3.03, "hole_polaron_binding_meV": 259, "hole_polaron_mass_m_e": 3.5, "mean_longitudinal_polar_phonon_meV": 82}, "ground_state": {"method": "r²SCAN", "program": "dft", "energy_above_hull_meV_per_atom": 62, "magnetic_order": "none"}, "notes_on_the_results": {"notes": ["ε∞ is 5.07 and ε₀ is 39.1, and 1/ε∞ − 1/ε₀, as a mean over directions, is 0.172. The longitudinal polar modes that screen most lie between 54 and 94 meV.", "Electrons, at Γ: the conductivity mass is 1.4, and α uses ⟨√m⟩² = 1.5. Summed over the polar modes, α is 2.82, and with a mean phonon of 82 meV the length √(ħ/2mω) is 5.5 Å. That is only a few atomic spacings, so the model's values are rough, and the carrier may well trap itself and hop. The polaron is bound by 240 meV, and its mass is 2.7. With the band's anisotropy, the coupling is taken to add to the polaron's mass as α = 3.16 would in a round band. By direction and band, the masses run from about 0.74 to 2.7 or more, so one mass stands for them only roughly.", "Holes, at Γ: the conductivity mass is 1.8, and α uses ⟨√m⟩² = 1.8. Summed over the polar modes, α is 3.03, and with a mean phonon of 82 meV the length √(ħ/2mω) is 5.0 Å. The polaron is bound by 259 meV, and its mass is 3.5. So heavy a carrier, with so short a length, may really be a small polaron, which this model doesn't describe."]}, "run_times": {"this_property": ["r²SCAN DFPT Γ-point phonons, permittivity and Born charges with their ground state (18 atoms, 64 k-points, further k-points of its own for the field's response): 75 s on 16 vCPUs (Intel Xeon).", "r²SCAN single point with band energies (18 atoms, 75 k-points, bands at 49 k-points): 31 s on 4 vCPUs (Intel Xeon).", "Together these used 22 vCPU-minutes."]}}